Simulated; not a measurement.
{"formula": "Cu2HgGeTeS3", "space_group": "Cm", "property": "surface energy and band edges", "of": {"face": "(1 1 0)", "terminations": ["half a plane of Hg, with Te at 0.69 Å beneath it as cut", "half a plane of Hg, with S at 0.67 Å beneath it as cut"]}, "method": {"name": "r²SCAN on a slab, with HSE06 for the band edges that are marked so", "program": "dft", "known_error": "In our tests on ten faces, ionisation energies were on average 0.4 eV off in HSE06 and 0.8 in r²SCAN, and up to 1.1 and 1.7 too low (MgO), and seven faces' affinities 0.3 and 0.4 eV off on average, and up to 0.9 and 1.2; the surface energy is untested."}, "notes": ["The cut leaves half of one plane on each side, and a face that ends in a whole plane can have very different values.", "The cut breaks 4.3 Hg–S (2.57 to 2.64 Å), 2.9 Cu–S (2.32 Å), 2.9 Cu–Te (2.58 Å) and 1.4 Hg–Te (2.74 Å) bonds per nm², for the two new faces together.", "The slab's two sides differ, so its energy and stress are their means, and any pair of numbers is in the order of the terminations.", "The slab is bare and stoichiometric. A learned potential (PET-OMat) chose its cut and starting positions, from which r²SCAN relaxed it, with its middle held. A reconstruction may have been missed.", "The values leave out spin–orbit coupling.", "The remaining notes are on the crystal's structure and ground state.", "r²SCAN puts Cu's and Ag's filled d levels too high, so such a compound's gap is typically 0.6 to 1.1 eV too narrow, and can close."], "caution": "Some of these results are doubtful; see the notes after them.", "values": {"mean_surface_energy_J_per_m2": 0.34, "ionisation_energy_eV": [4.46, 5.11], "electron_affinity_eV": [4.25, 4.9], "ionisation_energy_hse06_eV": [4.84, 5.61], "electron_affinity_hse06_eV": [3.99, 4.76], "mean_tensile_surface_stress_averaged_over_directions_N_per_m": 0.5, "outer_atoms_move_out_from_slab_middle_A": [{"Hg": -0.64}, {"Hg": -1.05}]}, "structure": {"cell": {"a": 8.054, "b": 8.013, "c": 6.686, "beta": 125.65}, "sites": [["Cu", "4b", 0, 0.223, 0], ["Hg", "2a", 0.4894, 0, 0.4715], ["Ge", "2a", 0.9614, 0, 0.4617], ["Te", "2a", 0.3535, 0, 0.764], ["S", "2a", 0.8818, 0, 0.7364], ["S", "4b", 0.3461, 0.2755, 0.2049]], "relaxed_in": "r²SCAN", "starting_structure": "a calculated one from the Open Quantum Materials Database", "slab": {"atoms": 64, "thickness_A": 20.3, "surface_cell": {"a": 6.75, "b": 10.41, "gamma": 79.8}}}, "ground_state": {"method": "r²SCAN", "program": "dft", "energy_above_hull_meV_per_atom": 73, "magnetic_order": "none"}, "notes_on_the_results": {"notes": ["Relaxing forms new Hg–Te bonds of 2.88 Å in place of severed ones.", "It moves Hg atoms by up to 1.4 Å, so the values are of a face that has rearranged, and may no longer end as it was cut."]}, "run_times": {"this_property": ["The learned potential PET-OMat, first guess at the structure, which DFT may not use (8 atoms): 9 s on 4 vCPUs (AMD EPYC).", "The learned potential PET-OMat, screening and relaxations of candidate slabs, 4 runs (at most 128 atoms): from 58 s (1 face) to 4.6 min (13 faces) on 16 vCPUs, summing to 7.7 min.", "r²SCAN single point, 28 runs: from 19 s (16 atoms, 105 k-points) to 5.2 min (80 atoms, 48 k-points, cell with vacuum) on 16 vCPUs (AMD EPYC), summing to 36 min.", "r²SCAN single point, 4 runs (8 atoms): from 22 s (225 k-points) to 33 s (175 k-points) on 4 vCPUs (AMD EPYC), summing to 1.8 min.", "r²SCAN relaxation in a fixed cell, 4 runs (12 k-points, cell with vacuum): from 77 s (48 atoms, 6 steps) to 4.2 min (80 atoms, 7 steps) on 16 vCPUs (AMD EPYC), summing to 8.9 min.", "r²SCAN single point with band energies, 2 runs (15 k-points, bands at 17 k-points, cell with vacuum): 2.3 min (64 atoms) and 4.2 min (80 atoms) on 16 vCPUs (AMD EPYC).", "r²SCAN single point with band energies, 2 runs (8 atoms, bands at 1 k-point): 12 s (80 k-points) and 12 s (5×5×5 k-mesh) on 4 vCPUs (AMD EPYC).", "HSE06 single point with band energies, 2 runs (8 atoms, 80 k-points): 27 s (bands at 2 k-points) and 53 s (bands at 5 k-points) on 16 vCPUs (AMD EPYC).", "HSE06 single point (8 atoms, 80 k-points): 52 s on 16 vCPUs (AMD EPYC).", "HSE06 single point, 2 runs (48 atoms, 6 k-points, cell with vacuum): 2.9 to 3.0 min each on 16 vCPUs (AMD EPYC).", "Together these used 18 vCPU-hours.", "These runs were for 7 cuts of its faces together."]}}